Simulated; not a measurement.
{"material": "Mo₃Ga on AlGaN₂(10-10)", "family": "contacts to nitride semiconductors", "design": {"semiconductor": "AlGaN2", "face": "(10-10)", "contact": "Mo3Ga"}, "name": "Mo₃Ga on AlGaN₂(10-10)", "semiconductor": "AlGaN2", "semiconductor_face": "(10-10)", "contact": "Mo3Ga", "contact_structure": "relaxed from COD 4003990", "contact_space_group": "Pm-3n", "spin": "none, so any magnetic order is left out", "terminating_element": null, "segregated_element": null, "method": "Periodic cells of alternating semiconductor and contact, each with two interfaces and its own orientation of the contact, which takes the strain. The learned potential PET-MAD chose each cell's endings and arrangement. Our DFT code then relaxed all but the semiconductor's middle in r²SCAN (PAW, 480 eV). A barrier joins r²SCAN's Fermi level to the bulk's HSE06 band edges through the electrostatic potential in that middle, with spin–orbit coupling in the valence edge. It is the named face's, and the interface energy is the mean of that face's and the opposite one's. The interface energy is against the bulk semiconductor and the strained contact, whose strain energy is the learned potential's, at the chemical potentials given, which are in the middle of any range that is left free, and against the pure element for any added atoms. That with no reservoir has each cell at the potentials that favour it least, of those that the two crystals allow with the difference between the two mixed elements held as given. A relaxation has settled once its forces are under 0.12 eV/Å and the next step promises under 0.03 eV, or once they are under 0.35 eV/Å and two steps have gained under 0.03 eV.", "check_against_measurements": {"summary": "This method failed its comparison with measurements on such contacts. Against published electron barriers of 13 contacts on GaN and AlN, it was 1.16 eV off (root mean square), though studies of n-type and p-type layers differ by more than that among themselves. Within one study, the difference between two contacts was 1.00 eV off, which is worse than the 0.42 eV of predicting none. AlGaN₂, BN, most compounds and interface energies are unchecked. That comparison came before the search was made to favour stoichiometric faces, and a rerun of most of its cases was still worse than predicting none. The calculated gaps of GaN and AlN are 3.15 and 5.61 eV, against a measured 3.43 (Liu et al., MRS Proceedings) and 6.02 (Physical Review B 82, 075208, 2010). So these values are this method's, and aren't known to be a real contact's.", "properties": {}}, "notes": ["with one cell, the barrier is that of the arrangement found, and another search could give a different one", "this face is nonpolar, but the ordered crystal's two sides differ, so the barrier is one side's, and is rough, as the potential's slope in the semiconductor's middle is followed in a straight line to the face", "every interface is clean and at 0 K; the search lets the outer 3 to 4 Å of each crystal mix, which for a reactive metal can take up most or all of the contact, as that may be only 11 Å thick", "the search is short and can miss the lowest arrangement, and the barriers have no image lowering or band bending", "the k-mesh is shifted to leave out the zone's centre, so states at a band's very edge aren't sampled; a negative barrier means that the Fermi level lies in the band, and its size is rough", "VASP supplied the band edges' small steps from the k-mesh to the true extrema, and the spin–orbit shift", "the two mixed elements' chemical potentials differ as the energies of formation of AlN and GaN do, or as nearly as the contact allows", "in choosing the cells, any more or less N than a stoichiometric face has was priced at whichever end of the semiconductor's range of chemical potentials favours it least", "AlGaN₂ is an ordered crystal, which stands for the alloy with equal parts"], "electron_barrier_eV": 1.54, "hole_barrier_eV": 2.64, "hse06_band_gap_eV": 4.18, "interface_energy_J_per_m2": 2.3, "interface_energy_with_no_reservoir_J_per_m2": 2.3, "values_are": "means over the cells", "cells_without_a_result": 0, "barrier_standard_error_eV": 0.27, "barrier_standard_error_is": "from the 0.27 eV by which such a contact's cells usually scatter", "chemical_potentials_against_the_elements_eV": {"Al": -2.34, "Ga": -0.38, "N": -0.91, "Mo": -0.13}, "cells": [{"contact_face": "(100)", "contact_strains_percent": [3.2, -4.5], "area_angstrom2": 48.1, "formula": "Al27Ga42Mo36N57", "electron_barrier_eV": 1.54, "hole_barrier_eV": 2.64, "interface_energy_J_per_m2": 2.3, "rough_electron_barrier_at_the_opposite_face_eV": 1.78, "k_mesh": [6, 4, 1], "largest_force_eV_per_angstrom": 0.077, "relaxation_settled": true, "thickest_mixed_layer_angstrom": 0.0, "contact_atoms": 48, "contact_atoms_over_3.6_angstrom_from_the_semiconductors": 32, "structure_from_the_learned_potential": {"lattice_angstrom": [[0.0, 5.098, 0.0], [-9.436, 0.0, 0.0], [0.341, -1.369, 41.276]], "species": ["Mo", "Mo", "Mo", "Ga", "Ga", "Mo", "Mo", "Mo", "Mo", "Mo", "N", "Ga", "Ga", "Ga", "N", "N", "Al", "N", "N", "N", "Al", "Al", "N", "N", "Ga", "Ga", "N", "Ga", "Al", "Al", "N", "N", "Al", "N", "N", "N", "N", "Ga", "Ga", "Ga", "Al", "N", "Al", "N", "Al", "N", "Ga", "N", "Ga", "N", "Ga", "N", "Al", "N", "Al", "N", "Al", "N", "Ga", "N", "Ga", "N", "Ga", "N", "Al", "N", "Al", "N", "Al", "N", "Ga", "N", "Ga", "N", "Ga", "N", "Al", "N", "Al", "N", "Al", "N", "Ga", "N", "Ga", "N", "Ga", "N", "Al", "N", "Al", "N", "Al", "N", "Ga", "N", "Ga", "N", "Ga", "N", "Al", "Al", "Al", "N", "N", "N", "Ga", "N", "Ga", "N", "N", "Ga", "N", "Al", "Al", "N", "Al", "N", "N", "Ga", "Ga", "N", "N", "Ga", "Mo", "Mo", "Ga", "Mo", "Ga", "Mo", "Mo", "Mo", "Ga", "Mo", "Mo", "Mo", "Mo", "Ga", "Mo", "Mo", "Ga", "Ga", "Mo", "Mo", "Mo", "Mo", "Mo", "Mo", "Mo", "Mo", "Mo", "Mo", "Ga", "Ga", "Mo", "Mo", "Ga", "Ga", "Mo", "Mo", "Mo", "Mo"], "cartesian_positions_angstrom": [[-2.365, 4.584, -16.69], [-7.083, 4.585, -16.688], [-0.007, 3.261, -15.8], [-2.377, 2.058, -15.608], [-7.068, 2.06, -15.607], [-0.006, 0.698, -15.488], [-4.723, 3.274, -15.461], [-4.723, 0.6, -14.486], [-2.035, 4.65, -14.217], [-7.418, 4.65, -14.209], [-9.425, 0.569, -13.311], [-9.421, 2.586, -13.284], [-3.309, 2.619, -13.161], [-6.141, 2.62, -13.157], [-3.289, 0.644, -13.024], [-6.16, 0.647, -13.023], [-9.434, 5.105, -11.469], [-9.436, 3.195, -11.44], [-3.172, 3.217, -11.327], [-6.266, 3.218, -11.323], [-3.174, 5.108, -11.266], [-6.263, 5.109, -11.265], [-1.549, 0.572, -10.48], [-7.888, 0.573, -10.477], [-1.56, 2.531, -10.472], [-7.877, 2.532, -10.468], [-4.718, 0.585, -10.359], [-4.718, 2.534, -10.37], [-1.558, 5.101, -8.636], [-7.878, 5.101, -8.634], [-1.568, 3.204, -8.663], [-7.869, 3.204, -8.661], [-4.718, 5.1, -8.559], [-4.718, 3.212, -8.588], [-0.001, 0.58, -7.728], [-3.126, 0.579, -7.715], [-6.31, 0.579, -7.714], [-0.001, 2.544, -7.725], [-3.128, 2.543, -7.708], [-6.308, 2.543, -7.707], [-6.296, 0.008, -5.89], [-6.295, 3.212, -5.904], [-3.139, 0.008, -5.89], [-3.142, 3.212, -5.905], [-9.436, 0.01, -5.899], [-9.437, 3.211, -5.916], [-7.864, 2.55, -4.994], [-7.864, 0.584, -4.994], [-4.718, 2.55, -4.994], [-4.718, 0.584, -4.994], [-1.573, 2.55, -4.994], [-1.573, 0.584, -4.994], [-4.718, 0.012, -3.178], [-4.718, 3.217, -3.178], [-1.573, 0.012, -3.178], [-1.573, 3.217, -3.178], [-7.864, 0.012, -3.178], [-7.864, 3.217, -3.178], [-6.291, 2.55, -2.27], [-6.291, 0.584, -2.27], [-3.145, 2.55, -2.27], [-3.145, 0.584, -2.27], [-9.436, 2.55, -2.27], [-9.436, 0.584, -2.27], [-3.145, 0.012, -0.454], [-3.145, 3.217, -0.454], [-9.436, 0.012, -0.454], [-9.436, 3.217, -0.454], [-6.291, 0.012, -0.454], [-6.291, 3.217, -0.454], [-4.718, 2.55, 0.454], [-4.718, 0.584, 0.454], [-1.573, 2.55, 0.454], [-1.573, 0.584, 0.454], [-7.864, 2.55, 0.454], [-7.864, 0.584, 0.454], [-1.573, 0.012, 2.27], [-1.573, 3.217, 2.27], [-7.864, 0.012, 2.27], [-7.864, 3.217, 2.27], [-4.718, 0.012, 2.27], [-4.718, 3.217, 2.27], [-3.145, 2.55, 3.178], [-3.145, 0.584, 3.178], [-9.436, 2.55, 3.178], [-9.436, 0.584, 3.178], [-6.291, 2.55, 3.178], [-6.291, 0.584, 3.178], [-9.436, 0.012, 4.994], [-9.436, 3.217, 4.994], [-6.291, 0.012, 4.994], [-6.291, 3.217, 4.994], [-3.145, 0.012, 4.994], [-3.145, 3.217, 4.994], [-1.571, 2.55, 5.888], [-1.575, 0.588, 5.907], [-7.867, 2.552, 5.892], [-7.865, 0.588, 5.914], [-4.715, 2.551, 5.889], [-4.716, 0.587, 5.907], [-4.711, 5.105, 7.708], [-1.572, 5.107, 7.708], [-7.87, 5.111, 7.723], [-1.569, 3.217, 7.713], [-4.707, 3.212, 7.722], [-7.878, 3.216, 7.725], [-6.296, 2.542, 8.574], [-6.276, 0.584, 8.626], [-3.125, 2.543, 8.604], [-3.142, 0.58, 8.643], [-0.019, 0.585, 8.642], [-0.014, 2.548, 8.627], [-6.291, 3.228, 10.404], [-6.273, 5.105, 10.427], [-3.13, 5.097, 10.434], [-3.114, 3.218, 10.437], [-0.031, 5.116, 10.45], [-0.027, 3.227, 10.459], [-7.859, 0.624, 11.225], [-4.723, 2.539, 11.232], [-7.842, 2.582, 11.31], [-4.692, 0.598, 11.37], [-1.61, 0.62, 11.414], [-1.586, 2.618, 11.493], [-3.192, 0.673, 13.309], [-7.887, 0.651, 13.327], [-9.117, 3.235, 13.442], [-5.551, 0.75, 13.514], [-4.38, 3.304, 13.517], [-0.832, 0.662, 13.521], [-2.017, 3.21, 14.455], [-6.764, 3.224, 14.501], [-2.053, 0.674, 15.824], [-4.397, 1.96, 15.841], [-4.404, 4.517, 15.844], [-9.116, 4.497, 15.841], [-9.11, 1.958, 15.843], [-6.772, 0.679, 15.861], [-6.736, 3.231, 16.995], [-2.021, 3.228, 16.988], [-4.38, 3.23, 18.296], [-9.099, 3.226, 18.296], [-7.924, 0.678, 18.305], [-3.204, 0.679, 18.295], [-5.558, 0.681, 18.304], [-0.843, 0.679, 18.288], [-6.741, 3.231, 19.556], [-2.024, 3.23, 19.545], [-4.382, 1.969, 20.789], [-9.101, 1.957, 20.765], [-4.382, 4.49, 20.783], [-9.102, 4.494, 20.756], [-6.74, 0.68, 20.764], [-2.023, 0.681, 20.756], [-6.711, 3.228, 22.008], [-2.054, 3.228, 22.006], [-4.383, 3.274, 23.355], [-9.099, 3.28, 23.215], [-7.918, 0.695, 23.211], [-3.218, 0.739, 23.216], [-5.548, 0.738, 23.217], [-0.85, 0.694, 23.207]]}, "structure_relaxed_in_r2scan": {"lattice_angstrom": [[0.0, 5.098, 0.0], [-9.436, 0.0, 0.0], [0.394, -1.322, 41.28]], "species": ["Mo", "Mo", "Mo", "Ga", "Ga", "Mo", "Mo", "Mo", "Mo", "Mo", "N", "Ga", "Ga", "Ga", "N", "N", "Al", "N", "N", "N", "Al", "Al", "N", "N", "Ga", "Ga", "N", "Ga", "Al", "Al", "N", "N", "Al", "N", "N", "N", "N", "Ga", "Ga", "Ga", "Al", "N", "Al", "N", "Al", "N", "Ga", "N", "Ga", "N", "Ga", "N", "Al", "N", "Al", "N", "Al", "N", "Ga", "N", "Ga", "N", "Ga", "N", "Al", "N", "Al", "N", "Al", "N", "Ga", "N", "Ga", "N", "Ga", "N", "Al", "N", "Al", "N", "Al", "N", "Ga", "N", "Ga", "N", "Ga", "N", "Al", "N", "Al", "N", "Al", "N", "Ga", "N", "Ga", "N", "Ga", "N", "Al", "Al", "Al", "N", "N", "N", "Ga", "N", "Ga", "N", "N", "Ga", "N", "Al", "Al", "N", "Al", "N", "N", "Ga", "Ga", "N", "N", "Ga", "Mo", "Mo", "Ga", "Mo", "Ga", "Mo", "Mo", "Mo", "Ga", "Mo", "Mo", "Mo", "Mo", "Ga", "Mo", "Mo", "Ga", "Ga", "Mo", "Mo", "Mo", "Mo", "Mo", "Mo", "Mo", "Mo", "Mo", "Mo", "Ga", "Ga", "Mo", "Mo", "Ga", "Ga", "Mo", "Mo", "Mo", "Mo"], "cartesian_positions_angstrom": [[-2.365, 4.532, -16.682], [-7.078, 4.531, -16.68], [-0.004, 3.236, -15.725], [-2.381, 2.003, -15.597], [-7.06, 2.002, -15.598], [-0.004, 0.625, -15.522], [-4.72, 3.243, -15.441], [-4.721, 0.588, -14.571], [-2.049, 4.653, -14.224], [-7.393, 4.653, -14.222], [-9.432, 0.534, -13.284], [-9.429, 2.536, -13.263], [-3.35, 2.624, -13.158], [-6.097, 2.624, -13.157], [-3.263, 0.675, -13.026], [-6.177, 0.676, -13.025], [-9.436, 5.1, -11.467], [-9.436, 3.197, -11.419], [-3.173, 3.242, -11.319], [-6.263, 3.241, -11.316], [-3.173, 5.133, -11.278], [-6.264, 5.132, -11.277], [-1.552, 0.585, -10.464], [-7.885, 0.586, -10.463], [-1.565, 2.543, -10.482], [-7.872, 2.544, -10.48], [-4.718, 0.609, -10.352], [-4.718, 2.554, -10.379], [-1.561, 5.112, -8.643], [-7.875, 5.111, -8.642], [-1.57, 3.215, -8.654], [-7.867, 3.214, -8.652], [-4.718, 5.115, -8.571], [-4.717, 3.225, -8.579], [0.001, 0.587, -7.721], [-3.129, 0.589, -7.706], [-6.308, 0.59, -7.706], [-0.001, 2.55, -7.734], [-3.129, 2.551, -7.713], [-6.307, 2.552, -7.713], [-6.297, 0.011, -5.897], [-6.294, 3.215, -5.897], [-3.139, 0.011, -5.897], [-3.142, 3.214, -5.897], [-9.436, 0.01, -5.907], [-9.436, 3.21, -5.911], [-7.864, 2.55, -4.994], [-7.864, 0.584, -4.994], [-4.718, 2.55, -4.994], [-4.718, 0.584, -4.994], [-1.573, 2.55, -4.994], [-1.573, 0.584, -4.994], [-4.718, 0.012, -3.178], [-4.718, 3.217, -3.178], [-1.573, 0.012, -3.178], [-1.573, 3.217, -3.178], [-7.864, 0.012, -3.178], [-7.864, 3.217, -3.178], [-6.291, 2.55, -2.27], [-6.291, 0.584, -2.27], [-3.145, 2.55, -2.27], [-3.145, 0.584, -2.27], [-9.436, 2.55, -2.27], [-9.436, 0.584, -2.27], [-3.145, 0.012, -0.454], [-3.145, 3.217, -0.454], [-9.436, 0.012, -0.454], [-9.436, 3.217, -0.454], [-6.291, 0.012, -0.454], [-6.291, 3.217, -0.454], [-4.718, 2.55, 0.454], [-4.718, 0.584, 0.454], [-1.573, 2.55, 0.454], [-1.573, 0.584, 0.454], [-7.864, 2.55, 0.454], [-7.864, 0.584, 0.454], [-1.573, 0.012, 2.27], [-1.573, 3.217, 2.27], [-7.864, 0.012, 2.27], [-7.864, 3.217, 2.27], [-4.718, 0.012, 2.27], [-4.718, 3.217, 2.27], [-3.145, 2.55, 3.178], [-3.145, 0.584, 3.178], [-9.436, 2.55, 3.178], [-9.436, 0.584, 3.178], [-6.291, 2.55, 3.178], [-6.291, 0.584, 3.178], [-9.436, 0.012, 4.994], [-9.436, 3.217, 4.994], [-6.291, 0.012, 4.994], [-6.291, 3.217, 4.994], [-3.145, 0.012, 4.994], [-3.145, 3.217, 4.994], [-1.573, 2.552, 5.9], [-1.575, 0.59, 5.899], [-7.867, 2.552, 5.9], [-7.865, 0.59, 5.898], [-4.715, 2.552, 5.902], [-4.715, 0.589, 5.9], [-4.709, 5.111, 7.714], [-1.576, 5.114, 7.713], [-7.869, 5.115, 7.714], [-1.574, 3.221, 7.716], [-4.705, 3.215, 7.726], [-7.877, 3.219, 7.718], [-6.297, 2.546, 8.592], [-6.282, 0.592, 8.597], [-3.127, 2.552, 8.637], [-3.142, 0.591, 8.638], [-0.012, 0.596, 8.61], [-0.014, 2.554, 8.639], [-6.299, 3.238, 10.404], [-6.29, 5.112, 10.413], [-3.131, 5.117, 10.458], [-3.121, 3.232, 10.467], [-0.016, 5.129, 10.433], [-0.025, 3.244, 10.456], [-7.859, 0.646, 11.19], [-4.74, 2.541, 11.266], [-7.847, 2.575, 11.314], [-4.725, 0.615, 11.309], [-1.572, 0.643, 11.348], [-1.576, 2.606, 11.499], [-3.16, 0.725, 13.502], [-7.873, 0.68, 13.354], [-9.062, 3.27, 13.479], [-5.506, 0.736, 13.434], [-4.306, 3.324, 13.524], [-0.798, 0.673, 13.452], [-1.96, 3.239, 14.48], [-6.693, 3.238, 14.491], [-1.955, 0.697, 15.874], [-4.329, 1.982, 15.839], [-4.324, 4.543, 15.859], [-9.047, 4.526, 15.875], [-9.039, 1.976, 15.867], [-6.699, 0.687, 15.857], [-6.682, 3.24, 16.974], [-1.966, 3.247, 17.001], [-4.328, 3.242, 18.324], [-9.04, 3.237, 18.323], [-7.864, 0.692, 18.328], [-3.151, 0.694, 18.324], [-5.505, 0.696, 18.327], [-0.783, 0.69, 18.324], [-6.681, 3.243, 19.571], [-1.971, 3.241, 19.573], [-4.326, 1.98, 20.826], [-9.044, 1.975, 20.795], [-4.326, 4.498, 20.809], [-9.044, 4.5, 20.79], [-6.683, 0.69, 20.788], [-1.968, 0.689, 20.786], [-6.65, 3.235, 22.026], [-2.003, 3.235, 22.029], [-4.327, 3.296, 23.384], [-9.044, 3.262, 23.232], [-7.865, 0.682, 23.248], [-3.151, 0.731, 23.256], [-5.501, 0.731, 23.256], [-0.787, 0.681, 23.248]]}}], "run_times": ["structure search with the learned potential PET-MAD (162 atoms): 543 s on 16 vCPUs (Intel Xeon).", "r²SCAN relaxation in our DFT code (162 atoms): 987 s on 16 vCPUs (Intel Xeon).", "r²SCAN single point in our DFT code (162 atoms): 1,950 s on 16 vCPUs (Intel Xeon)."]}